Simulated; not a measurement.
{"formula": "AcFeTeO6", "space_group": "P-31c", "property": "altermagnetism and spin splitting", "method": {"name": "r²SCAN+U (U = 2.5 eV on Fe)", "program": "dft", "known_error": "Its classing of a given order agreed with a second analysis for all 137 antiferromagnets in our tests, so it is as sure as the calculated order and structure."}, "notes": ["These values belong to the calculated collinear order, which may well not be the real one, and another order would have others.", "The values leave out spin–orbit coupling.", "The remaining notes are on the crystal's structure and ground state.", "In our tests on oxides, the gap in r²SCAN with a U missed measured ones by 0.5 eV on average, and was about as often too wide as too narrow.", "r²SCAN+U can choose the wrong magnetic order, or give one to a crystal that really has none."], "values": {"is_altermagnet": false, "largest_spin_moment_within_a_sphere_μB": 4.02}, "structure": {"cell": {"a": 5.25, "c": 10.739}, "sites": [["Fe", "2c", "1/3", "2/3", 0.25], ["Ac", "2b", 0, 0, 0], ["Te", "2d", "2/3", "1/3", 0.25], ["O", "12i", 0.0143, 0.3852, 0.6477]], "relaxed_in": "r²SCAN+U (U = 2.5 eV on Fe)", "starting_structure": "a guess, made by putting other elements into another crystal's structure, and relaxing or resizing it with learned potentials"}, "ground_state": {"method": "r²SCAN+U", "program": "dft", "energy_above_hull_meV_per_atom": 0, "magnetic_order": "antiferromagnetic"}, "notes_on_the_results": {"notes": ["In the calculated order, spins are opposed in 2/3 of the Fe–Fe pairs at 5.25 Å and in 1/3 at 6.17 Å. The real crystal's pattern can be another.", "It isn't an altermagnet, since a translation takes one spin's atoms to the other's, which makes the two spins' bands the same at every k-point. None of the orders that were searched is one."]}}